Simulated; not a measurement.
{"formula": "Co4IrAl5", "space_group": "P4/mmm", "property": "relaxed structure and formation energy", "method": {"name": "r²SCAN", "program": "dft", "known_error": "On magnetic metals in our tests, it missed measured formation enthalpies by 0.08 eV per atom and volumes by 2% on average. Its competing phases and elements may have used any of our builds. Put on one zero, their energies agreed within 0.13 meV per atom in nine of ten, but about one magnetic run in fifty ended in another state."}, "notes": ["A learned potential took the relaxation's first steps, and DFT finished it. No distortion of lower symmetry was looked for, except any that an order of spins or orbitals brings, so the crystal may be unstable against one.", "The values with spin–orbit coupling rest on a further run, with no atom moved and the spins started along c. All the others leave it out.", "The hull is built from a list of measured and predicted phases of these elements, in the same method. Most of those were relaxed by a learned potential and then loosely by DFT, which in a few left the potential's cell as it was.", "In our tests the cohesive energies of 22 transition metals missed by 0.4 eV per atom on average, and a compound carries its elements' errors in proportion.", "The states at the Fermi level are averaged over about 0.1 eV.", "A label such as Co1 counts that element's sites, in the structure's order.", "The formation energy is relative to ferromagnetic fcc Co (lower in r²SCAN than its usual form), fcc Ir and fcc Al.", "Our list of phases has no other structure of this formula, so none was compared.", "r²SCAN puts the magnetic metals Cr, Fe and Co too low in energy beside many of their compounds, so one that has been made can seem unstable, most of all where that element is among its competing phases. In our tests, the formation energies of CoSb, Co₂P, Zr₂Co, HfCo₂, FeGe, FeSi and Cr₃Si lay about 0.1 to 0.2 eV per atom above measured ones, but those of Pt's alloys with Cr or Fe (CrPt₃, FePt, FePt₃ and Fe₃Pt) lay about as far below.", "r²SCAN can give a metal moments that are too large, or that the real one lacks, and can choose the wrong order."], "structure": {"cell": {"a": 2.887, "c": 14.179}, "sites": [["Co", "2g", 0, 0, 0.2064], ["Co", "2g", 0, 0, 0.402], ["Ir", "1a", 0, 0, 0], ["Al", "1d", 0.5, 0.5, 0.5], ["Al", "2h", 0.5, 0.5, 0.1099], ["Al", "2h", 0.5, 0.5, 0.3045]], "relaxed_in": "r²SCAN", "before_relaxation": {"source": "a calculated one from the Alexandria database", "space_group": "P4/mmm", "cell": {"a": 2.901, "c": 14.36}, "sites": [["Co", "2g", 0, 0, 0.2063], ["Co", "2g", 0, 0, 0.402], ["Ir", "1a", 0, 0, 0], ["Al", "1d", 0.5, 0.5, 0.5], ["Al", "2h", 0.5, 0.5, 0.1099], ["Al", "2h", 0.5, 0.5, 0.3046]]}}, "values": {"formation_energy_eV_per_atom": -0.635, "energy_above_hull_meV_per_atom": 14, "cohesive_energy_eV_per_atom": 5.03, "band_gap_eV": 0.0, "states_at_fermi_level_per_eV_per_atom": 0.24, "unenhanced_sommerfeld_coefficient_mJ_per_K2_per_mol_of_atoms": 0.55, "density_g_per_cm3": 7.91, "volume_Å3_per_atom": 11.82, "magnetic_order": "antiferromagnetic", "kind_of_order_is_decided_in_this_method": true, "net_moment_μB_per_formula_unit": 0.0, "formation_energy_with_spin_orbit_eV_per_atom": -0.63, "band_gap_with_spin_orbit_eV": 0.0, "states_at_fermi_level_with_spin_orbit_per_eV_per_atom": 0.24, "dimensions_of_bonding": 3, "is_polar": false, "nearest_neighbours_Å": {"Co–Al": 2.46, "Ir–Al": 2.57}, "neighbours": {"Co1": "8 Al (4 at 2.46 and 4 at 2.47 Å), 5 Co (1 at 2.77 and 4 at 2.89 Å) and 1 Ir at 2.93 Å", "Co2": "8 Al at 2.47 Å and 6 Co (1 at 2.77, 1 at 2.78 and 4 at 2.89 Å)", "Ir": "8 Al at 2.57 Å, 4 Ir at 2.89 Å and 2 Co at 2.93 Å", "Al1": "8 Co at 2.47 Å and 6 Al (2 at 2.77 and 4 at 2.89 Å)", "Al2": "4 Co at 2.46 Å, 4 Ir at 2.57 Å and 5 Al (1 at 2.76 and 4 at 2.89 Å)", "Al3": "8 Co at 2.47 Å and 6 Al (1 at 2.76, 1 at 2.77 and 4 at 2.89 Å)"}, "lowest_mixture_of_other_formulas": [{"formula": "CoAl", "space_group": "Pm-3m", "share_of_atoms": 0.6, "formation_energy_eV_per_atom": -0.537, "structure_is_from": "the Materials Project"}, {"formula": "CoIrAl2", "space_group": "Fm-3m", "share_of_atoms": 0.4, "formation_energy_eV_per_atom": -0.816, "structure_is_from": "the Materials Project"}], "energy_above_that_mixture_meV_per_atom": 14}, "notes_on_the_results": {"notes": ["The relaxed crystal is itself among the listed phases, one from Alexandria.", "Its electrons could fill whole bands, but these overlap the next by at least 1.46 eV."]}, "run_times": {"relaxation_and_ground_state": ["The learned potential PET-OMat, first guess at the structure, which DFT may not use (10 atoms): 8 s on 4 vCPUs (AMD EPYC).", "r²SCAN single point (10 atoms, 72 k-points, spin-polarised): 78 s on 4 vCPUs (AMD EPYC).", "r²SCAN relaxation, 7 runs (spin-polarised): from 11 s (10 atoms, 324 k-points, 5 steps) to 33 s (20 atoms, 392 k-points, 6 steps) on 16 vCPUs (AMD EPYC), summing to 2.5 min.", "r²SCAN single point, 20 runs: from 7 s (10 atoms, 288 k-points, light settings) to 2.1 min (20 atoms, 144 k-points, spin-polarised, light settings) on 4 vCPUs (AMD EPYC), summing to 9.7 min.", "r²SCAN single point, 12 runs (spin-polarised): from 12 s (20 atoms, 144 k-points, light settings) to 33 s (20 atoms, 392 k-points) on 16 vCPUs (AMD EPYC), summing to 3.0 min.", "r²SCAN single point with band energies (20 atoms, 392 k-points, bands at 126 k-points, spin-polarised): 30 s on 16 vCPUs (AMD EPYC).", "r²SCAN single point with density of states (20 atoms, 98 k-points, 784-point k-mesh for the density of states, spin-polarised): 20 s on 16 vCPUs (AMD EPYC).", "r²SCAN+SOC single point with density of states (20 atoms, 98 k-points, 784-point k-mesh for the density of states): 87 s on 16 vCPUs (AMD EPYC).", "Together these used 2.8 vCPU-hours."]}}